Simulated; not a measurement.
{"material": "TeO₂ on Bi₂Se₃", "family": "stacked monolayers of unlike semiconductors", "design": {"first": "Bi2Se3", "second": "TeO2"}, "what": "The band offsets of one monolayer on another. The barrier for an electron is the second sheet's conduction edge less the first's, and for a hole the first's valence edge less the second's. Where a sheet's two faces are of different elements, the one named last faces the other sheet. A polar sheet's free structure may be given either way up. No sheet's stability was tested. Structures are Cartesian, in Å.", "method": "The programs are VASP 6.6.1 (our patched build r9) and our DFT code, both without spin polarisation. Each free sheet is relaxed in r²SCAN+rVV10 in VASP, within its structure type, after a rough relaxation in PBEsol. Its band edges against the vacuum are from HSE06 in VASP, plus a shift by spin–orbit coupling. Its r²SCAN edges, which are given for comparison, are also VASP's, without the coupling. For Bi₂Se₃, the spin–orbit shift is the difference between HSE06's bands with and without the coupling, in our DFT code. That sheet's bands are then interpolated onto a finer k-mesh, with the help of r²SCAN's bands with the coupling, also from our DFT code. For TeO₂, the spin–orbit shift is from r²SCAN in VASP. A slightly strained common cell gives the spacing, the binding and the dipole that joining makes, which is added to the offsets. The stack is relaxed in r²SCAN+rVV10 in VASP, with no dipole correction, and then in our DFT code, with a dipole correction, to forces of 0.03 eV/Å. Its binding and dipole are from single points in r²SCAN+rVV10 in our DFT code, with a dipole correction and without spin–orbit coupling. The common cell stands for a twisted or incommensurate stack, on which the spacing and binding depend. The sheets' mixing of states and screening of each other are left out, as are excitons, and an alloy is one ordered cell. The check against measurements used only VASP, with spin–orbit shifts from r²SCAN, so the steps in our DFT code are untested against measurement.", "check_against_measurements": {"summary": "No barrier for electrons was scored against a measurement in this family. Five between dichalcogenides of Mo, W or Pt were missed by 0.07 eV on average (Baranowski 2017, Li 2021, Catanzaro 2023, Zhao 2024, Zhang 2025). The one that was found for another sheet, from MoS₂ into BN, is converted from two measurements for holes that disagree (Xing 2020, Huberich 2026), and the calculation is 1.3 eV under their mean. The barrier for holes failed its check, mostly through doubtful measurements that it missed by up to 2.8 eV, as from WSe₂ into SnS₂ (Zribi 2019). It was 0.4 to 0.5 eV too small into BN from three dichalcogenides (Ulstrup 2019, Sushko 2020, Magorrian 2022), and 0.4 too large from MoSe₂ into PbI₂ (Xiao 2020). From WS₂ into GaS it is 0.97 eV, against 0.58 for stoichiometric GaS and 0.92 for a sulphur-poor film (Lu 2021). The least change below is a guess from those misses. No binding energy was checked.", "properties": {"barrier for electrons": {"bar": "unchecked", "least_change_taken_as_resolved": "0.6 eV"}}, "failed": {"barrier for holes": "an error in a change of 1.12 eV, against a bar of 0.35 and 1.07 for predicting no change, mostly through three doubtful measurements among nine"}}, "caution": "Some of these results are doubtful; see the notes after them.", "first": {"name": "Bi2Se3", "formula": "Bi2Se3", "structure_type": "five planes, like Bi₂Te₃", "edges_against_the_facing_vacuum_eV": {"r2SCAN": {"valence": -6.202, "conduction": -4.97}, "HSE06": {"valence": -6.421, "conduction": -4.964}, "HSE06_with_spin_orbit_shift": {"valence": -6.317, "conduction": -5.525}}, "edges_in_this_cell's_zone": ["0.41 Å⁻¹ from Γ", "Γ"], "gap_eV": 0.792, "least_direct_gap_eV": 1.094, "vacuum_rise_from_far_to_facing_side_eV": -0.0, "before_relaxing": {"symbols": ["Se", "Bi", "Se", "Bi", "Se"], "cell": [[4.23, 0.0, 0.0], [-2.115, 3.663287, 0.0], [0.0, 0.0, 19.64]], "positions": [[0.0, 0.0, 7.0], [0.0, 2.442192, 8.41], [2.115, 1.221096, 9.82], [0.0, 0.0, 11.23], [0.0, 2.442192, 12.64]]}, "relaxed": {"symbols": ["Se", "Bi", "Se", "Bi", "Se"], "cell": [[4.131116, 0.0, 0.0], [-2.065558, 3.577652, 0.0], [0.0, 0.0, 21.00581]], "positions": [[0.0, 0.0, 7.0], [0.0, 2.385101, 8.558279], [2.065558, 1.192551, 10.502905], [-0.0, 0.0, 12.447531], [0.0, 2.385101, 14.00581]]}}, "second": {"name": "TeO2", "formula": "TeO2", "structure_type": "as in tellurite", "edges_against_the_facing_vacuum_eV": {"r2SCAN": {"valence": -6.157, "conduction": -3.107}, "HSE06": {"valence": -6.6, "conduction": -2.851}, "HSE06_with_spin_orbit_shift": {"valence": -6.601, "conduction": -2.936}}, "edges_in_this_cell's_zone": ["Γ", "Γ"], "gap_eV": 3.665, "least_direct_gap_eV": 3.665, "vacuum_rise_from_far_to_facing_side_eV": -0.0, "before_relaxing": {"symbols": ["Te", "Te", "O", "O", "O", "O", "O", "O", "Te", "Te", "O", "O"], "cell": [[5.464, 0.0, 0.0], [0.0, 5.607, 0.0], [0.0, 0.0, 18.18818]], "positions": [[5.324668, 4.923507, 10.516627], [0.139332, 0.683493, 7.671553], [4.715432, 4.608954, 8.769145], [4.250992, 3.285702, 11.18818], [0.748568, 0.998046, 9.419035], [3.945008, 0.482202, 11.18818], [1.518992, 5.124798, 7.0], [1.213008, 2.321298, 7.0], [2.871332, 2.120007, 10.516627], [2.592668, 3.486993, 7.671553], [1.983432, 3.801546, 9.419035], [3.480568, 1.805454, 8.769145]]}, "relaxed": {"symbols": ["Te", "Te", "O", "O", "O", "O", "O", "O", "Te", "Te", "O", "O"], "cell": [[5.192909, 0.0, 0.0], [0.0, 5.571095, 0.0], [0.0, 0.0, 17.974703]], "positions": [[5.083525, 4.874988, 10.424034], [0.109384, 0.696107, 7.550669], [4.474066, 4.613458, 8.643875], [4.180796, 3.175455, 10.974703], [0.718843, 0.957636, 9.330829], [3.608567, 0.389907, 10.974703], [1.584341, 5.181187, 7.0], [1.012113, 2.39564, 7.0], [2.705839, 2.08944, 10.424034], [2.48707, 3.481654, 7.550669], [1.877612, 3.743184, 9.330829], [3.315297, 1.827911, 8.643875]]}}, "alignment": "type I, with both carriers lowest in Bi₂Se₃", "barriers_from_first_into_second_eV": {"electron": 2.523, "hole": 0.35}, "stack": {"principal_strains": [[0.0147, -0.0242], [0.0261, -0.0141]], "spacing_A": 3.025, "rigid_binding_meV_per_A2": 14.04, "rise_of_second_sheet_by_the_dipole_eV": -0.066, "before_relaxing": {"symbols": ["Se", "Bi", "Se", "Bi", "Se", "Se", "Bi", "Se", "Bi", "Se", "Se", "Bi", "Se", "Bi", "Se", "Se", "Bi", "Se", "Bi", "Se", "Se", "Bi", "Se", "Bi", "Se", "Se", "Bi", "Se", "Bi", "Se", "Se", "Bi", "Se", "Bi", "Se", "Se", "Bi", "Se", "Bi", "Se", "Se", "Bi", "Se", "Bi", "Se", "Se", "Bi", "Se", "Bi", "Se", "Se", "Bi", "Se", "Bi", "Se", "Se", "Bi", "Se", "Bi", "Se", "Te", "Te", "O", "O", "O", "O", "O", "O", "Te", "Te", "O", "O", "Te", "Te", "O", "O", "O", "O", "O", "O", "Te", "Te", "O", "O", "Te", "Te", "O", "O", "O", "O", "O", "O", "Te", "Te", "O", "O", "Te", "Te", "O", "O", "O", "O", "O", "O", "Te", "Te", "O", "O", "Te", "Te", "O", "O", "O", "O", "O", "O", "Te", "Te", "O", "O", "Te", "Te", "O", "O", "O", "O", "O", "O", "Te", "Te", "O", "O"], "cell": [[12.093333, 0.0, 0.0], [-4.010035, 14.52089, 0.0], [0.0, 0.0, 27.968513]], "positions": [[6.062473, 10.890667, 7.0], [6.058961, 8.470519, 8.558279], [4.045161, 9.680593, 10.502905], [6.062473, 10.890667, 12.447531], [6.058961, 8.470519, 14.00581], [8.07276, 7.260445, 7.0], [8.069247, 4.840297, 8.558279], [6.055448, 6.05037, 10.502905], [8.07276, 7.260445, 12.447531], [8.069247, 4.840297, 14.00581], [10.083046, 3.630222, 7.0], [10.079534, 1.210074, 8.558279], [8.065734, 2.420148, 10.502905], [10.083046, 3.630222, 12.447531], [10.079534, 1.210074, 14.00581], [2.031362, 10.890667, 7.0], [2.02785, 8.470519, 8.558279], [0.014051, 9.680593, 10.502905], [2.031362, 10.890667, 12.447531], [2.02785, 8.470519, 14.00581], [4.041649, 7.260445, 7.0], [4.038136, 4.840297, 8.558279], [2.024337, 6.05037, 10.502905], [4.041649, 7.260445, 12.447531], [4.038136, 4.840297, 14.00581], [6.051935, 3.630222, 7.0], [6.048423, 1.210074, 8.558279], [4.034624, 2.420148, 10.502905], [6.051935, 3.630222, 12.447531], [6.048423, 1.210074, 14.00581], [8.062222, 0.0, 7.0], [4.048674, 12.100742, 8.558279], [2.034875, 13.310815, 10.502905], [8.062222, 0.0, 12.447531], [4.048674, 12.100742, 14.00581], [-1.999749, 10.890667, 7.0], [-2.003261, 8.470519, 8.558279], [8.076272, 9.680593, 10.502905], [-1.999749, 10.890667, 12.447531], [-2.003261, 8.470519, 14.00581], [0.010538, 7.260445, 7.0], [0.007025, 4.840297, 8.558279], [10.086559, 6.05037, 10.502905], [0.010538, 7.260445, 12.447531], [0.007025, 4.840297, 14.00581], [2.020824, 3.630222, 7.0], [2.017312, 1.210074, 8.558279], [0.003513, 2.420148, 10.502905], [2.020824, 3.630222, 12.447531], [2.017312, 1.210074, 14.00581], [4.031111, 0.0, 7.0], [0.017563, 12.100742, 8.558279], [-1.996236, 13.310815, 10.502905], [4.031111, 0.0, 12.447531], [0.017563, 12.100742, 14.00581], [0.0, 0.0, 7.0], [8.079785, 12.100742, 8.558279], [6.065986, 13.310815, 10.502905], [0.0, 0.0, 12.447531], [8.079785, 12.100742, 14.00581], [5.263207, 9.296777, 17.544479], [-1.259359, 7.98426, 20.417844], [4.585174, 9.353592, 19.324638], [3.624289, 8.240899, 16.99381], [-0.581327, 7.927445, 18.637684], [1.75922, 6.087437, 16.99381], [2.244626, 11.1936, 20.968513], [0.379558, 9.040139, 20.968513], [1.764245, 7.984746, 17.544479], [2.239602, 9.296291, 20.417844], [1.814546, 9.807551, 18.637684], [2.189302, 7.473487, 19.324638], [7.957639, 14.137074, 17.544479], [1.435073, 12.824557, 20.417844], [7.279607, 14.193888, 19.324638], [6.318722, 13.081196, 16.99381], [2.113106, 12.767742, 18.637684], [4.453653, 10.927734, 16.99381], [8.949094, 1.513007, 20.968513], [3.073991, 13.880435, 20.968513], [4.458678, 12.825043, 17.544479], [4.934035, 14.136587, 20.417844], [4.508978, 14.647848, 18.637684], [4.883734, 12.313783, 19.324638], [7.268224, 2.036333, 17.544479], [0.745658, 0.723816, 20.417844], [6.590192, 2.093147, 19.324638], [5.629307, 0.980455, 16.99381], [1.42369, 0.667001, 18.637684], [-0.245797, 13.347882, 16.99381], [4.249644, 3.933155, 20.968513], [2.384576, 1.779694, 20.968513], [3.769263, 0.724301, 17.544479], [4.24462, 2.035846, 20.417844], [3.819563, 2.547107, 18.637684], [4.194319, 0.213042, 19.324638], [9.962657, 6.876629, 17.544479], [3.440091, 5.564112, 20.417844], [9.284624, 6.933443, 19.324638], [8.323739, 5.820751, 16.99381], [4.118123, 5.507297, 18.637684], [6.45867, 3.667289, 16.99381], [6.944076, 8.773452, 20.968513], [5.079008, 6.61999, 20.968513], [6.463695, 5.564598, 17.544479], [6.939052, 6.876143, 20.417844], [6.513996, 7.387403, 18.637684], [6.888752, 5.053338, 19.324638], [0.563757, 11.716926, 17.544479], [6.134524, 10.404409, 20.417844], [-0.114276, 11.77374, 19.324638], [-1.075161, 10.661048, 16.99381], [6.812556, 10.347594, 18.637684], [9.153103, 8.507586, 16.99381], [-2.454824, 13.613749, 20.968513], [7.773441, 11.460287, 20.968513], [9.158128, 10.404894, 17.544479], [-2.459848, 11.716439, 20.417844], [-2.884904, 12.2277, 18.637684], [9.583184, 9.893635, 19.324638], [2.568774, 4.456481, 17.544479], [8.139541, 3.143964, 20.417844], [1.890742, 4.513295, 19.324638], [0.929857, 3.400603, 16.99381], [8.817573, 3.087149, 18.637684], [11.15812, 1.247141, 16.99381], [-0.449806, 6.353304, 20.968513], [9.778458, 4.199842, 20.968513], [11.163145, 3.14445, 17.544479], [-0.45483, 4.455994, 20.417844], [-0.879887, 4.967255, 18.637684], [11.588202, 2.63319, 19.324638]]}, "relaxed": {"symbols": ["Se", "Bi", "Se", "Bi", "Se", "Se", "Bi", "Se", "Bi", "Se", "Se", "Bi", "Se", "Bi", "Se", "Se", "Bi", "Se", "Bi", "Se", "Se", "Bi", "Se", "Bi", "Se", "Se", "Bi", "Se", "Bi", "Se", "Se", "Bi", "Se", "Bi", "Se", "Se", "Bi", "Se", "Bi", "Se", "Se", "Bi", "Se", "Bi", "Se", "Se", "Bi", "Se", "Bi", "Se", "Se", "Bi", "Se", "Bi", "Se", "Se", "Bi", "Se", "Bi", "Se", "Te", "Te", "O", "O", "O", "O", "O", "O", "Te", "Te", "O", "O", "Te", "Te", "O", "O", "O", "O", "O", "O", "Te", "Te", "O", "O", "Te", "Te", "O", "O", "O", "O", "O", "O", "Te", "Te", "O", "O", "Te", "Te", "O", "O", "O", "O", "O", "O", "Te", "Te", "O", "O", "Te", "Te", "O", "O", "O", "O", "O", "O", "Te", "Te", "O", "O", "Te", "Te", "O", "O", "O", "O", "O", "O", "Te", "Te", "O", "O"], "cell": [[12.093333, 0.0, 0.0], [-4.010035, 14.52089, 0.0], [0.0, 0.0, 28.093514]], "positions": [[6.082068, 10.832709, 7.033385], [6.084145, 8.428523, 8.600338], [4.08666, 9.675378, 10.555836], [6.088093, 10.937161, 12.516088], [6.095381, 8.531309, 14.086057], [8.09807, 7.203607, 7.019833], [8.089318, 4.806627, 8.589095], [6.075947, 6.068006, 10.545107], [8.106247, 7.292828, 12.499056], [8.090284, 4.890152, 14.051893], [10.116404, 3.563726, 7.041379], [10.106758, 1.169428, 8.60325], [8.077032, 2.445109, 10.525686], [10.102051, 3.671738, 12.482984], [10.062353, 1.281916, 14.055358], [2.057082, 10.819321, 7.042997], [2.056918, 8.424583, 8.610903], [0.031369, 9.684034, 10.539726], [2.043668, 10.950642, 12.457103], [2.0344, 8.565712, 14.043662], [4.064911, 7.194734, 7.037343], [4.062455, 4.800816, 8.607669], [2.063144, 6.03736, 10.565758], [4.06777, 7.305, 12.526], [4.071392, 4.912664, 14.102249], [6.073299, 3.571862, 7.02525], [6.063158, 1.179608, 8.591699], [4.037642, 2.425962, 10.553681], [6.076124, 3.674973, 12.491208], [6.079266, 1.289646, 14.035845], [4.077414, 14.459107, 7.042784], [4.073431, 12.058861, 8.604332], [2.03647, 13.321927, 10.529139], [8.076636, 0.059397, 12.454103], [4.051179, 12.205001, 14.028529], [-1.980944, 10.822836, 7.023098], [-1.984811, 8.429358, 8.589311], [8.095101, 9.682801, 10.554497], [-1.97885, 10.93212, 12.4925], [-1.96359, 8.529933, 14.05493], [0.042741, 7.187908, 7.044538], [0.037537, 4.795209, 8.612033], [10.104309, 6.05773, 10.541638], [0.027527, 7.30639, 12.484544], [-0.001576, 4.922341, 14.082653], [2.044359, 3.564149, 7.040725], [2.040362, 1.167944, 8.605116], [0.038863, 2.412972, 10.571049], [2.03427, 3.680321, 12.548879], [2.033594, 1.270872, 14.108599], [0.037385, 14.457706, 7.02715], [0.033419, 12.06169, 8.590439], [-1.983214, 13.314349, 10.559843], [4.041557, 0.054879, 12.494055], [0.048434, 12.165007, 14.034347], [8.102986, 14.455111, 7.036364], [8.101672, 12.05579, 8.596677], [6.102477, 13.302757, 10.557581], [12.107324, 0.045178, 12.524596], [8.112198, 12.159728, 14.093575], [5.254596, 9.266902, 17.658838], [-1.267931, 8.006954, 20.486589], [4.599828, 9.336919, 19.444547], [3.630311, 8.200324, 17.100007], [-0.643042, 7.962429, 18.69073], [1.78077, 6.062086, 17.020461], [2.241627, 11.193346, 21.058709], [0.365598, 9.066952, 21.021929], [1.798652, 7.980416, 17.596361], [2.192258, 9.278693, 20.506048], [1.861288, 9.817147, 18.709572], [2.120124, 7.433009, 19.391236], [7.947133, 14.110459, 17.647225], [1.423435, 12.831052, 20.480197], [7.291077, 14.176678, 19.430882], [6.305193, 13.063095, 17.083625], [2.052847, 12.774233, 18.688459], [4.456158, 10.904895, 17.060155], [8.93449, 1.527012, 21.064381], [3.047133, 13.907253, 21.017966], [4.48096, 12.828712, 17.60281], [4.875271, 14.130102, 20.509163], [8.555171, 0.153103, 18.713848], [4.816081, 12.293848, 19.399244], [7.250651, 2.010304, 17.654137], [0.728585, 0.747904, 20.484372], [6.615483, 2.078476, 19.447053], [5.625606, 0.913736, 17.168011], [1.384614, 0.681715, 18.698715], [-0.289165, 13.332432, 17.091494], [4.216489, 3.948193, 21.081664], [2.353715, 1.814009, 21.04258], [3.786714, 0.728802, 17.646882], [4.184533, 2.027626, 20.544511], [3.867758, 2.563884, 18.746572], [4.108839, 0.183328, 19.444763], [9.928686, 6.866919, 17.659941], [3.417555, 5.583224, 20.472416], [9.302461, 6.903698, 19.455894], [8.309685, 5.782906, 17.134746], [4.079815, 5.516426, 18.686815], [6.426588, 3.644829, 17.061883], [6.916406, 8.78103, 21.082728], [5.043471, 6.647858, 21.02861], [6.472761, 5.567063, 17.61613], [6.872442, 6.861597, 20.525403], [6.544439, 7.404647, 18.731156], [6.801828, 5.024954, 19.411923], [0.521704, 11.683592, 17.64847], [6.122596, 10.425313, 20.496068], [-0.109153, 11.731812, 19.441632], [-1.11669, 10.625006, 17.096248], [6.773426, 10.371135, 18.709822], [9.066489, 8.494662, 17.118386], [-2.489146, 13.632263, 21.085144], [7.75061, 11.48692, 21.047687], [9.149537, 10.420582, 17.627896], [-2.517412, 11.710134, 20.52992], [-2.853892, 12.257915, 18.735209], [-2.58826, 9.884565, 19.423441], [2.566719, 4.422313, 17.630566], [8.134536, 3.169125, 20.477482], [1.905382, 4.492139, 19.413227], [0.932603, 3.363566, 17.079973], [8.772636, 3.111365, 18.685043], [11.169006, 1.234841, 17.059613], [-0.45407, 6.367882, 21.056878], [9.772318, 4.229671, 21.015564], [11.196435, 3.158849, 17.589994], [-0.498921, 4.451116, 20.496344], [-0.83306, 4.997305, 18.698313], [-0.570266, 2.619614, 19.38572]]}}, "notes_on_the_results": {"warnings": ["One barrier is too near zero for this method to settle the type of alignment."]}, "run_times": ["HSE06 bands of a free sheet in our DFT code, on 12×12 k-points (5 atoms): 28 s on 16 vCPUs (Intel Xeon).", "HSE06 bands of a free sheet with spin–orbit coupling in our DFT code, on 12×12 k-points (5 atoms): 960 s on 16 vCPUs (Intel Xeon).", "r²SCAN bands of a free sheet with spin–orbit coupling in our DFT code, on 24×24 k-points (5 atoms): 79 s on 16 vCPUs (Intel Xeon).", "relaxation in r²SCAN+rVV10, in our DFT code (132 atoms): 309 s on 16 vCPUs (AMD EPYC).", "single point in r²SCAN+rVV10, in our DFT code, 3 runs (60 to 132 atoms): 90 to 124 s each on 16 vCPUs (Intel Xeon)."]}